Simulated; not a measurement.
{"property": "XPS core-level shifts at a defect", "host": "wurtzite AlN", "formula": "AlN", "space_group": "P6_3mc", "defect": "Si on a site of Al next to an interstitial N", "symbol": "Si_Al–N_i(0)", "charge": 0, "series": ["Core-level shifts of Si in wurtzite AlN", "Core-level shifts of the host's atoms around a guest on a site of Al next to an interstitial N in wurtzite AlN"], "method": "Every value is calculated by DFT, and not measured, in the plane-wave PAW program VASP 6.6.1. The cell has 160 sites, on a lattice from r²SCAN in our DFT code, with one mean-value k-point, a cutoff of 410 eV and the PAW files Al_GW, N and Si_GW. The start is the lowest state of this charge in an earlier search of many sites, shapes and spins, in r²SCAN and HSE06. Its relaxation is in the meta-GGA r²SCAN, as a closed shell. That state's bonds, charges and core levels are used to choose at most three atoms, within 5.5 Å of the defect. On that structure, r²SCAN, the screened hybrid HSE06 and the GGA PBEsol give each one's binding energy as the difference of two total energies (ΔSCF), without and with a whole core hole. Its electron leaves the cell, the valence electrons relax, and the atoms and the other core electrons are held. The hole has no spin, and there is no spin–orbit coupling. Such an energy holds a constant of the PAW file, so only its shift is given, from a reference in the same supercell. Our own code aligns each cell with the perfect one by its far atoms' core levels, and takes out the potential of a charged defect's images, as Kumagai and Oba's point charges (Phys. Rev. B 89, 195205) in the crystal's calculated static permittivity. Bader charges are from critic2, with the smooth valence density summed in the whole density's basins, so they can differ from all-electron ones. The warm-ups start from neutral atoms' density, which in a charged cell draws a harmless warning from VASP's mixer (BRMIX).", "definitions": "A positive shift is to a higher binding energy. It's that between two peaks of one sample, with one Fermi level, in the limit of few defects. A defect that moves the Fermi level also moves all the peaks together, which isn't counted. A charged defect's own potential is counted, with no screening by free carriers or by a nearby defect of the other sign. The initial-state part is from the Kohn–Sham core level in the ground state, and the screening part is the rest, which is negative where the electrons screen the hole better than at the reference. The final state is the one that an SCF with a closed shell reached, and there are no satellites, widths or intensities. Few atoms lie beside a dilute defect, so a shift doesn't show that its peak could be seen. A small v is a vacancy.", "lab_check": "This method missed its lab check, whose mark was a mean miss of 25%. On 36 shifts of a host's atom with one or two known bonds changed, r²SCAN's mean miss was 0.63 eV, or 56% of the measured shifts' mean size (59% in HSE06 and 52% in PBEsol). Of the 34 that were measured at 0.3 eV or more, it gave 33 the right sign and 1 almost no shift, but it gave the smaller shift of Si–H in silicon the wrong sign. All are lines of O, C, Si, Ge or As, so no metal's line was checked, and none was measured at a lone defect in a bulk crystal. They are of the same bond at a surface, at an interface or in a film, where its strain, screening and charge differ. Our shift was too large in 13 of the 14 where our defect was charged (mostly O–H), and too small in 15 of the 22 where it was neutral. On 6 shifts between two forms of a guest, mostly in heavily doped or implanted samples, r²SCAN's mean miss was 2.55 eV (89%), with every sign right. Most of that miss is from two shifts in SiO₂ between forms of opposite charge, which it made about 2.5 times too large.", "known_error": "In our tests in r²SCAN, a cell about twice as large moved 35 shifts at 16 charged defects by a mean 0.02 eV (1.5% of their mean size) and at most 0.08, and 12 shifts at 6 neutral ones by a mean 0.04 eV (6%) and at most 0.15, at a deep defect in silicon. A cutoff of 600 eV with harder PAW files for the light elements moved 20 shifts by a mean 0.01 eV (0.7%). Like atoms' core levels in the perfect cells differ by up to 0.04 eV, and mostly by under 0.01, so a shift of under 0.1 eV means little. Searching 61 defects again, with three times the random moves, found a lower state at 7 of their 183 stable charges (4%).", "notes": ["In our tests on a few gas molecules, the frozen core of this PAW file for Si made Si 2p shifts about 10% larger than all-electron ΔSCF's in PySCF with bonds to F or Cl, and about 20% with bonds to O.", "In our tests on a few gas molecules, the frozen core of this PAW file for Al put two Al 2p shifts a mean 0.15 eV (12%) off all-electron ΔSCF's in PySCF."], "lines": [{"line": "Si 2p", "atom": "Si2", "which": "the defect's own Si", "neighbours_in_r²SCAN": "4 N at 1.65 to 1.77 Å", "Bader_charge_in_r²SCAN_e": 3.02, "against": "the line of Si_Al(+1) in the same crystal", "shift_eV": {"r²SCAN": -1.22, "HSE06": -1.22, "PBEsol": -1.17}, "agreement_between_methods": "The three methods agree on the sign. They span 0.05 eV, or 4% of their mean size.", "parts_in_r²SCAN_eV": {"initial_state": -1.21, "screening": -0.01}, "alignment_and_images_included_in_r²SCAN_eV": -0.36, "reference_sites_in_r²SCAN": [{"neighbours": "4 N at 1.78 Å", "Bader_charge_e": 3.02}]}, {"line": "N 1s", "atom": "N1", "which": "part of the defect itself, on no site of N's own or sharing one", "neighbours_in_r²SCAN": "1 N at 1.47 Å, 1 Si at 1.65 Å and 3 Al at 2.02 to 2.15 Å", "Bader_charge_in_r²SCAN_e": -1.64, "against": "the line of N in the perfect crystal", "shift_eV": {"r²SCAN": 0.66, "HSE06": 0.64, "PBEsol": 0.71}, "agreement_between_methods": "The three methods agree on the sign. They span 0.07 eV, or 10% of their mean size.", "parts_in_r²SCAN_eV": {"initial_state": 0.53, "screening": 0.13}, "alignment_and_images_included_in_r²SCAN_eV": 0.06, "reference_sites_in_r²SCAN": [{"neighbours": "4 Al at 1.89 to 1.90 Å", "Bader_charge_e": -2.4}]}, {"line": "Al 2p", "atom": "Al7", "which": "the Al whose bonds the defect changes most, or one of several such, which is on or near a site of its own, 2.0 Å from the nearest part of the defect", "neighbours_in_r²SCAN": "5 N at 1.91 to 2.05 Å", "Bader_charge_in_r²SCAN_e": 2.42, "against": "the line of Al in the perfect crystal", "shift_eV": {"r²SCAN": 0.16, "HSE06": 0.17, "PBEsol": 0.13}, "agreement_between_methods": "The three methods agree on the sign. They span 0.04 eV, or 26% of their mean size.", "parts_in_r²SCAN_eV": {"initial_state": 0.23, "screening": -0.07}, "alignment_and_images_included_in_r²SCAN_eV": 0.06, "reference_sites_in_r²SCAN": [{"neighbours": "4 N at 1.89 to 1.90 Å", "Bader_charge_e": 2.4}]}], "structure_in_r²SCAN": {"shape": "One Si lies 0.34 Å from a 4-fold site of Al, with 4 N at 1.65 to 1.77 Å. One N lies 0.95 Å from a 4-fold site of N, with 1 N at 1.47 Å, 1 Si at 1.65 Å and 3 Al at 2.02 to 2.15 Å. Those two atoms are 1.65 Å apart.", "largest_force_eV_per_Å": 0.02, "triplet_above_the_closed_shell_at_this_structure_and_k_point_eV": 4.67, "nearest_and_most_shifted_atoms": {"columns": "atom, x, y and z (Å from the defect's middle), Bader charge (e), and initial-state shift (eV; Al 2p, N 1s and Si 2p) from its own site in the perfect crystal, or for one of the defect's own atoms from its reference", "rows": ["N1 -0.716 -0.408 0.033 -1.64 +0.53", "Si2 0.716 0.408 -0.032 +3.02 -1.21", "N3 -1.532 -0.909 -1.087 -1.58 +0.25", "N4 2.014 -0.538 -0.763 -2.39 +0.81", "N5 0.559 2.010 -0.762 -2.39 +0.80", "N6 0.698 0.395 1.739 -2.35 +0.18", "Al7 -1.041 -0.613 2.016 +2.42 +0.23", "Al8 -2.705 0.235 -0.205 +2.42 -0.12", "Al9 -1.147 -2.497 -0.209 +2.42 -0.14", "N10 -2.709 0.271 1.701 -2.39 -0.36", "N11 -1.115 -2.502 1.694 -2.39 -0.34", "Al12 3.635 0.295 -0.198 +2.40 +0.14", "Al13 0.523 2.140 2.333 +2.40 -0.07", "Al14 -1.154 -0.677 -2.862 +2.40 -0.23", "Al15 2.092 3.002 -0.208 +2.40 +0.19", "Al16 2.117 -0.634 2.336 +2.40 -0.06", "Al17 -1.075 2.904 -0.197 +2.40 +0.35", "Al18 1.979 -2.404 -0.201 +2.40 +0.36", "N19 -4.280 -0.645 -0.810 -2.39 -0.33"]}, "references": {"Si_Al(+1)": "One Si lies on a 4-fold site of Al, with 4 N at 1.78 Å."}, "primitive_cell_Å": ["3.1071 0.0000 0.0000", "-1.5536 2.6908 0.0000", "0.0000 0.0000 4.9789"], "supercell_matrix": [[-4, 0, 0], [1, -2, 2], [2, 5, 0]], "nearest_image_Å": 12.4}, "run_times": ["r²SCAN relaxation in VASP, with core levels and a triplet's single point, 2 runs (160 to 161 atoms): 323 to 437 s each on 16 vCPUs (AMD EPYC).", "r²SCAN relaxation of the perfect cell in VASP, with core levels (160 atoms): 205 s on 16 vCPUs (AMD EPYC).", "r²SCAN single point in VASP, and its Bader charges in critic2, 3 runs (160 to 161 atoms): 219 to 245 s each on 16 vCPUs (AMD EPYC, Intel Xeon).", "r²SCAN single points without a core hole and with each, in VASP, from a semilocal warm-up, 4 runs (160 to 161 atoms): 252 to 846 s each on 16 vCPUs (AMD EPYC, Intel Xeon).", "HSE06 single point without a core hole, in VASP, from a semilocal warm-up, 3 runs (160 to 161 atoms): 424 to 627 s each on 16 vCPUs (AMD EPYC, Intel Xeon).", "HSE06 single point with a core hole, in VASP, from a semilocal warm-up, 6 runs (160 to 161 atoms): 382 to 782 s each on 16 vCPUs (AMD EPYC, Intel Xeon).", "PBEsol single points without a core hole and with each, in VASP, from a semilocal warm-up, 4 runs (160 to 161 atoms): 89 to 251 s each on 16 vCPUs (AMD EPYC, Intel Xeon).", "PBEsol single point without a core hole, in VASP, from a semilocal warm-up (160 atoms): 59 s on 16 vCPUs (Intel Xeon)."]}